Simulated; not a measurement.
{"title": "The residual resistivity of Mo (bcc) with As on sites of Mo, 3.0 for each 100 of all its sites", "composition, at.%": {"Mo": 97.0, "As": 3.0}, "the perfect crystal": "Mo (bcc), Im-3m (229)", "series": ["The residual resistivity of Mo (bcc) with As on sites of Mo", "The residual resistivity of Mo (bcc) with defects, about 3 for each 100 of all the crystal's sites", "The residual resistivity of metals with As on sites of the host, about 3 for each 100 of all the crystal's sites"], "method": "The Kubo–Greenwood formula, summed by our own script on the levels and velocities of plane-wave PAW DFT in VASP 6.6.1, in r²SCAN, PBEsol and LDA, all on structures that PBEsol relaxed at 400 eV on 2×2×2 k-points. Each method has one self-consistent run on each cell, on 8 other inequivalent k-points, at 400 eV, with a Gaussian smearing of 0.1 eV and the PBE PAW datasets As and Mo. The runs have no spin, and no moments were tried. A periodic cell conducts perfectly by itself, so each one's conductivity, as a mean over directions, was summed with an added scattering rate η of 0.1 to 0.5 eV (a Lorentzian's half width), and fitted to 1/(ρ + aη) + cη. The result is the cells' mean ρ, and the extrapolation is our own. The atoms are at rest, so it leaves out phonons, as well as grain boundaries, surfaces, spin–orbit coupling and localisation beyond the cell.", "structures found by": "Three supercells of different shapes each had 200 Mo sites. In each, 6 random Mo atoms were replaced by As. Each cell was shaken and relaxed on the learned potential PET-MAD, and PBEsol then relaxed its atoms and its cell. The disorder is frozen in, and wasn't annealed. We didn't calculate whether the crystal would hold so much, or would hold it in this form, so a real film may instead have other defects, clusters or a second phase.", "our tests": "We compared about 680 of our results with about 3 defects for each 100 sites, in PBEsol, with the dilute limit by another method and program, which they needn't match exactly. In hosts with ample carriers, about 530 defects with no spin gave a median of 0.99 times that limit, with four fifths between 0.78 and 1.22 times, and all between 0.3 and 2.5. Another 70 weak scatterers, whose limit is under 5 µΩ·cm, gave 0.8 to 2.3 times, and 34 that were run with spin 0.2 to 1.9. In semimetals and other hosts with few carriers, 46 gave 0.1 to 3.3 times. That leaves out the cases that we call unresolved and ten whose guests lay in another place, and no larger amount was compared. The functionals share these errors, so their spread is no bound on them.", "lab check": "This method narrowly passed its lab check on crystals. r²SCAN (or PBEsol, for three with moments) was off by a factor of 1.32 on average, where our limit for passing is 1.35, against the measured residual resistivities of 21 crystals with 2 to 26% of vacancies or solutes. It gave 0.6 to 1.3 times the measured value, but 3.5 times for one nitride whose perfect crystal is unstable. It put in the right order all ten pairs that differ only in amount, and whose measured values differ by over 20%. None had interstitials or exchanged atoms, and none was of NiAl, TiN, Ru, Mo, Rh or Ir.", "results": {"r²SCAN": {"the residual resistivity, in µΩ·cm": 24.5, "the same from each cell alone, µΩ·cm": [28.4, 22.2, 22.7], "the same from η of 0.2 to 0.6 eV, µΩ·cm": 26.4, "the same for the perfect crystal, which should give zero, µΩ·cm": 0.1, "states at the Fermi level, per eV and atom": 0.53, "the perfect crystal's states there": 0.52}, "PBEsol": {"the residual resistivity, in µΩ·cm": 23.6, "the same from each cell alone, µΩ·cm": [27.8, 21.2, 21.8], "the same from η of 0.2 to 0.6 eV, µΩ·cm": 25.4, "the same for the perfect crystal, which should give zero, µΩ·cm": 0.1, "states at the Fermi level, per eV and atom": 0.58, "the perfect crystal's states there": 0.57}, "LDA": {"the residual resistivity, in µΩ·cm": 23.3, "the same from each cell alone, µΩ·cm": [27.4, 20.8, 21.8], "the same from η of 0.2 to 0.6 eV, µΩ·cm": 25.1, "the same for the perfect crystal, which should give zero, µΩ·cm": 0.1, "states at the Fermi level, per eV and atom": 0.59, "the perfect crystal's states there": 0.57}}, "the methods' range, as % of their mean": 5, "the resistivity over the number of defects for each 100 of all the sites, µΩ·cm": {"r²SCAN": 8.2, "PBEsol": 7.9, "LDA": 7.8}, "each element's rough share of the states at the Fermi level within the atoms' spheres, in r²SCAN, %": {"Mo": 99, "As": 1}, "the relaxed cells, in PBEsol": {"density, g/cm³": 10.4, "the perfect crystal's density, g/cm³": 10.5, "swelling over the perfect crystal with as many sites, % by volume (unsure by 0.5 points or more)": -0.3, "the largest principal strain of any cell against the perfect crystal, at equal volumes, % (unsure by up to 2 points)": 0.1, "rms move of the atoms from their sites, Å": 0.02, "shortest and typical distance from an atom of the first element to the nearest of the second, Å": {"As–As": [3.0, 5.27], "As–Mo": [2.6, 2.7], "Mo–Mo": [2.66, 2.69]}}, "the first cell": {"vectors, Å": [[-3.116, -6.234, -12.473], [3.115, -12.477, 6.241], [-14.045, -1.564, 4.686]], "atoms, Å": [["As", -7.81, -10.92, -4.67], ["As", -9.36, -15.6, 0.01], ["As", -4.69, -10.92, 1.57], ["As", -12.48, -6.24, 3.13], ["As", -9.45, -3.22, 3.21], ["As", -7.72, -1.47, 1.48], ["Mo", -9.35, -18.7, -3.13], ["Mo", -7.79, -17.13, -4.69], ["Mo", -6.24, -15.59, -6.23], ["Mo", -6.24, -18.68, -3.11], ["Mo", -4.67, -17.14, -4.67], ["Mo", -3.12, -15.59, -6.23], ["Mo", -1.57, -14.03, -7.79], ["Mo", -1.55, -17.16, -4.67], ["Mo", -14.04, -14.04, -4.66], ["Mo", -12.49, -12.48, -6.21], ["Mo", -14.03, -17.16, -1.55], ["Mo", -12.49, -15.6, -3.11], ["Mo", -10.92, -14.04, -4.68], ["Mo", -9.38, -12.48, -6.24], ["Mo", -7.81, -10.91, -7.8], ["Mo", -6.25, -9.36, -9.35], ["Mo", -4.69, -7.8, -10.91], ["Mo", -12.48, -18.73, 0.01], ["Mo", -10.92, -17.17, -1.56], ["Mo", -9.37, -15.6, -3.11], ["Mo", -7.8, -14.05, -4.66], ["Mo", -6.24, -12.48, -6.23], ["Mo", -4.69, -10.92, -7.8], ["Mo", -3.13, -9.36, -9.35], ["Mo", -7.79, -17.17, -1.56], ["Mo", -6.24, -15.59, -3.11], ["Mo", -4.68, -14.03, -4.68], ["Mo", -3.11, -12.47, -6.23], ["Mo", -1.55, -10.91, -7.81], ["Mo", -4.69, -17.16, -1.56], ["Mo", -3.13, -15.58, -3.11], ["Mo", -1.55, -14.03, -4.67], ["Mo", 0.0, -15.59, -3.11], ["Mo", -15.61, -9.36, -6.21], ["Mo", -14.05, -7.8, -7.77], ["Mo", -14.03, -10.92, -4.67], ["Mo", -12.49, -9.35, -6.23], ["Mo", -10.93, -7.82, -7.78], ["Mo", -14.04, -14.04, -1.55], ["Mo", -12.48, -12.49, -3.1], ["Mo", -10.92, -10.92, -4.66], ["Mo", -9.38, -9.35, -6.24], ["Mo", -7.81, -7.79, -7.79], ["Mo", -6.24, -6.23, -9.35], ["Mo", -12.48, -15.6, 0.02], ["Mo", -10.92, -14.03, -1.56], ["Mo", -9.37, -12.49, -3.1], ["Mo", -6.24, -9.35, -6.24], ["Mo", -4.69, -7.8, -7.79], ["Mo", -3.11, -6.24, -9.36], ["Mo", -10.93, -17.17, 1.57], ["Mo", -7.79, -14.03, -1.55], ["Mo", -6.24, -12.49, -3.1], ["Mo", -4.69, -10.91, -4.66], ["Mo", -3.12, -9.36, -6.23], ["Mo", -1.56, -7.79, -7.79], ["Mo", -7.79, -17.17, 1.59], ["Mo", -6.25, -15.6, 0.01], ["Mo", -4.68, -14.04, -1.56], ["Mo", -3.12, -12.47, -3.11], ["Mo", -1.57, -10.91, -4.67], ["Mo", -3.13, -15.6, 0.01], ["Mo", -1.57, -14.03, -1.55], ["Mo", 0.0, -12.47, -3.11], ["Mo", 0.01, -15.59, 0.01], ["Mo", -14.04, -7.8, -4.67], ["Mo", -12.49, -6.24, -6.24], ["Mo", -14.04, -10.92, -1.55], ["Mo", -12.49, -9.37, -3.12], ["Mo", -10.92, -7.8, -4.67], ["Mo", -9.37, -6.24, -6.24], ["Mo", -12.49, -12.47, 0.01], ["Mo", -10.92, -10.91, -1.55], ["Mo", -9.37, -9.34, -3.1], ["Mo", -7.8, -7.8, -4.67], ["Mo", -6.26, -6.24, -6.23], ["Mo", -4.68, -4.68, -7.79], ["Mo", -12.49, -15.59, 3.14], ["Mo", -10.93, -14.03, 1.57], ["Mo", -9.37, -12.48, 0.01], ["Mo", -7.8, -10.92, -1.56], ["Mo", -6.24, -9.35, -3.11], ["Mo", -4.67, -7.79, -4.67], ["Mo", -3.13, -6.24, -6.23], ["Mo", -9.36, -15.59, 3.13], ["Mo", -7.79, -14.03, 1.58], ["Mo", -6.25, -12.48, 0.01], ["Mo", -4.68, -10.92, -1.55], ["Mo", -3.12, -9.35, -3.11], ["Mo", -1.56, -7.79, -4.66], ["Mo", -6.25, -15.6, 3.14], ["Mo", -4.68, -14.03, 1.57], ["Mo", -3.12, -12.48, 0.0], ["Mo", -1.55, -10.92, -1.56], ["Mo", -14.04, -10.92, 1.57], ["Mo", -1.55, -14.04, 1.56], ["Mo", 0.0, -12.47, 0.0], ["Mo", 1.57, -14.04, 1.57], ["Mo", -15.6, -6.24, -3.12], ["Mo", -14.04, -7.8, -1.56], ["Mo", -12.48, -6.25, -3.1], ["Mo", -12.48, -9.36, 0.0], ["Mo", -10.91, -7.8, -1.56], ["Mo", -9.37, -6.23, -3.12], ["Mo", -7.8, -4.68, -4.67], ["Mo", -12.48, -12.47, 3.13], ["Mo", -10.91, -10.92, 1.57], ["Mo", -9.37, -9.36, 0.01], ["Mo", -7.8, -7.8, -1.54], ["Mo", -6.25, -6.23, -3.1], ["Mo", -4.68, -4.68, -4.67], ["Mo", -10.91, -14.04, 4.69], ["Mo", -9.36, -12.47, 3.14], ["Mo", -7.8, -10.91, 1.56], ["Mo", -6.26, -9.33, 0.0], ["Mo", -4.69, -7.8, -1.56], ["Mo", -3.13, -6.24, -3.11], ["Mo", -1.56, -4.67, -4.68], ["Mo", -9.37, -15.6, 6.24], ["Mo", -7.79, -14.03, 4.69], ["Mo", -6.26, -12.48, 3.12], ["Mo", -3.12, -9.34, 0.0], ["Mo", -1.57, -7.81, -1.55], ["Mo", -4.67, -14.03, 4.68], ["Mo", -3.12, -12.49, 3.13], ["Mo", -1.56, -10.91, 1.56], ["Mo", 0.0, -9.35, 0.0], ["Mo", -1.56, -14.03, 4.67], ["Mo", 0.0, -12.48, 3.12], ["Mo", -12.49, -12.49, 6.25], ["Mo", -14.03, -4.68, -1.55], ["Mo", -14.05, -7.81, 1.56], ["Mo", -12.48, -6.23, 0.02], ["Mo", -10.91, -4.67, -1.55], ["Mo", -12.49, -9.37, 3.13], ["Mo", -10.91, -7.81, 1.55], ["Mo", -9.37, -6.24, 0.0], ["Mo", -7.8, -4.68, -1.55], ["Mo", -6.24, -3.12, -3.12], ["Mo", -10.92, -10.92, 4.68], ["Mo", -9.37, -9.35, 3.12], ["Mo", -7.8, -7.79, 1.57], ["Mo", -6.25, -6.23, 0.01], ["Mo", -4.68, -4.67, -1.55], ["Mo", -3.12, -3.12, -3.12], ["Mo", -10.92, -14.04, 7.8], ["Mo", -9.36, -12.48, 6.26], ["Mo", -7.8, -10.92, 4.69], ["Mo", -6.26, -9.35, 3.14], ["Mo", -4.68, -7.8, 1.56], ["Mo", -3.13, -6.23, 0.01], ["Mo", -1.57, -4.69, -1.55], ["Mo", -7.81, -14.05, 7.82], ["Mo", -6.24, -12.46, 6.22], ["Mo", -4.68, -10.9, 4.67], ["Mo", -3.12, -9.34, 3.13], ["Mo", -1.56, -7.79, 1.56], ["Mo", -0.01, -6.25, 0.02], ["Mo", -3.1, -12.44, 6.22], ["Mo", -1.55, -10.9, 4.68], ["Mo", 0.01, -9.36, 3.12], ["Mo", 0.0, -12.47, 6.24], ["Mo", 1.57, -10.92, 4.68], ["Mo", -14.05, -4.68, 1.55], ["Mo", -10.93, -4.69, 1.55], ["Mo", -9.36, -3.11, -0.02], ["Mo", -12.49, -9.37, 6.25], ["Mo", -10.91, -7.82, 4.7], ["Mo", -9.37, -6.25, 3.13], ["Mo", -7.82, -4.69, 1.58], ["Mo", -6.23, -3.12, -0.02], ["Mo", -10.91, -10.93, 7.81], ["Mo", -9.37, -9.37, 6.24], ["Mo", -7.79, -7.81, 4.69], ["Mo", -6.27, -6.23, 3.12], ["Mo", -4.69, -4.69, 1.58], ["Mo", -3.12, -3.12, 0.01], ["Mo", -1.55, -1.56, -1.56], ["Mo", -9.36, -12.49, 9.37], ["Mo", -7.79, -10.93, 7.81], ["Mo", -6.26, -9.35, 6.25], ["Mo", -4.69, -7.78, 4.68], ["Mo", -3.13, -6.24, 3.12], ["Mo", -1.57, -4.68, 1.56], ["Mo", -0.02, -3.12, 0.01], ["Mo", -1.57, -7.79, 4.68], ["Mo", -0.01, -6.24, 3.13], ["Mo", -12.49, -3.12, 3.13], ["Mo", -12.5, -6.25, 6.25], ["Mo", -10.95, -4.71, 4.73], ["Mo", -7.81, -4.7, 4.71], ["Mo", -6.24, -3.1, 3.1], ["Mo", -4.67, -1.56, 1.55], ["Mo", -3.12, -6.23, -12.47]]}, "run_times": ["relaxations with the learned potential PET-MAD, and not DFT, 4 runs (200 atoms): 18 to 41 s each on 4 vCPUs (AMD EPYC).", "PBEsol relaxation, in VASP, 8 runs (200 atoms): 252 to 2,433 s each on 32 vCPUs (AMD EPYC, Intel Xeon).", "r²SCAN single point with optical matrix elements, in VASP, 6 runs (200 atoms): 2,147 to 4,607 s each on 32 vCPUs (AMD EPYC).", "PBEsol single point with optical matrix elements, in VASP, 6 runs (200 atoms): 1,168 to 2,218 s each on 32 vCPUs (AMD EPYC, Intel Xeon).", "LDA single point with optical matrix elements, in VASP, 6 runs (200 atoms): 1,130 to 3,878 s each on 32 vCPUs (AMD EPYC, Intel Xeon)."]}